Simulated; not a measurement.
{"formula": "Sr2PdZrO6", "space_group": "P2_1/c", "property": "barrier to an ion's migration", "of": {"ion": "O", "charge": -2, "mechanism": "vacancy", "path": "the easiest that leads in all three directions"}, "method": {"name": "r²SCAN in a supercell, on paths from nudged elastic bands in the learned potential PET-MAD", "program": "The DFT code, with UPET 0.3.1 and ASE 3.30 for the paths", "known_error": "For doubly charged ions in crystals without moments we have compared only four barriers with measurements, which plain r²SCAN missed by 0.1 to 0.3 eV, three of them too low."}, "notes": ["The barrier is the least energy, above the lowest form of one isolated vacancy, at which the hops that were found join into one network in three directions. The energy to make the vacancy, its binding to other defects, and zero-point motion are left out.", "The supercell has 80 atoms and repeats every 11.3 Å, with the crystal's lattice held. The vacancy is made by removing O²⁻, against a uniform background charge, so no polaron goes with it.", "The potential's own figures come from structures that the learned potential PET-MAD relaxed and DFT didn't. The potential was trained on r²SCAN, and has no notion of charge.", "An element's sites are numbered in the order in which the structure lists them.", "The search follows a limited number of forms and hops, and can miss a lower path.", "Fixed settings of the search for hops, unless a run says otherwise: BFGS relaxes the defect's forms to 0.015 eV/Å or for 150 steps, whichever comes first. Each hop is first relaxed halfway along, in up to 5 of the roomiest ways past the atoms in between. Only hops that may bear on a barrier, and a few more, get a band, by one of those ways. Another way gets one only if its middle lies below that band's top, so a lower way can be missed. A band starts with 5 to 9 images between its ends, and has springs of 1 eV/Å² and the improved tangent. FIRE moves it to 0.3 eV/Å or for 25 steps, and then, with its top image climbing and looser limits for the others, to 0.04 eV/Å or for 80 steps. A band that passes a resting place is split there. A top image that hasn't settled is then moved on its own, by BFGS. A hop is given up if its ends relax to other places, if over 0.12 eV/Å is left on its top image, or if an atom jumps over 2.2 Å between images. In a larger cell BFGS relaxes each form and saddle to 0.01 eV/Å or for 110 steps, with a saddle kept from moving along its unstable mode, or along its band if none is found. It counts as lost there if its fastest atom's distance to one of its 4 nearest neighbours changes by over 0.3 Å. Any band still running 120 minutes into the search is stopped, and so is any relaxation at 180 minutes.", "Fixed settings of the denser bands in PET-MAD: up to 12 hops that still have no saddle, and may decide the easiest path or the barrier that was asked for, get such bands from two starts, and keep the lower. Those have 7 to 35 images between their ends, whatever number the run has set, and springs of 5 eV/Å². FIRE moves them whole for up to 250 steps, and only then do their top images climb, by BFGS. They are given up 220 minutes into the search, and in this potential the search's other two limits on time are 180 minutes longer than usual.", "Fixed settings of DFT's correction of a hop: it takes up to 10 quasi-Newton steps, which start from the potential's force constants and move no atom over 0.2 Å. They end once the next is predicted to change the energy by under 0.02 eV, or 0.06 after the last that is allowed, and that change is added. A saddle whose first forces reach 0.15 eV/Å (rms) is also tested by a step off it, if any step is left.", "The remaining notes are on the crystal's structure and ground state.", "In our tests on compounds of Rh, Ir, Pd, Pt or Au with oxygen or a halogen, the gap in r²SCAN was typically 30 to 50% narrower than HSE06's, which may itself be too wide."], "caution": "Some of these results are doubtful; see the notes after them.", "structure": {"cell": {"a": 5.691, "b": 5.667, "c": 9.826, "beta": 125.28}, "sites": [["Sr", "4e", 0.2454, 0.0191, 0.7489], ["Pd", "2a", 0, 0, 0], ["Zr", "2d", 0.5, 0, 0.5], ["O", "4e", 0.1907, 0.2287, 0.4712], ["O", "4e", 0.2407, 0.7202, 0.4704], ["O", "4e", 0.3012, 0.0067, 0.2453]], "relaxed_in": "r²SCAN", "starting_structure": "a calculated one from the Alexandria database"}, "values": {"barrier_in_all_three_directions_eV": 1.08, "hops_calculated_in_DFT": [{"between": "O1 and O2", "length_Å": 2.9, "direction": "in the ab plane", "saddle_above_the_lowest_form_eV": 0.99}, {"between": "O1 and O3", "length_Å": 2.92, "direction": "along ⟨1 2 −2⟩", "saddle_above_the_lowest_form_eV": 1.03}, {"between": "O1 and O3", "length_Å": 2.82, "saddle_above_the_lowest_form_eV": 1.05}, {"between": "O1 and O3", "length_Å": 2.93, "saddle_above_the_lowest_form_eV": 1.05}, {"between": "O1 and O2", "length_Å": 2.96, "saddle_above_the_lowest_form_eV": 1.07}, {"between": "O3 and O2", "length_Å": 2.93, "saddle_above_the_lowest_form_eV": 1.07}, {"between": "O3 and O2", "length_Å": 2.81, "saddle_above_the_lowest_form_eV": 1.08}, {"between": "O1 and O2", "length_Å": 2.84, "saddle_above_the_lowest_form_eV": 1.09}, {"between": "O3 and O2", "length_Å": 2.92, "saddle_above_the_lowest_form_eV": 1.14}, {"between": "O3 and O2", "length_Å": 2.83, "saddle_above_the_lowest_form_eV": 1.14}], "energy_above_the_lowest_form_eV": {"O1": 0.0, "O3": 0.04, "O2": 0.05}, "neighbours_of_the_moving_ion": {"at_the_limiting_saddle": "1 Pd at 1.86 Å and 2 Sr at 2.43 Å", "nearest_other_atom_there": "O at 2.71 Å", "nearest_Pd_there_had_they_not_moved": "1.84 Å", "nearest_Pd_when_it_is_on_its_lattice_site": "1 at 1.99 Å"}, "by_the_learned_potential_alone": {"barrier_in_all_three_directions_without_size_correction_eV": 1.54, "energies_along_the_limiting_hop_without_size_correction_eV": [0.04, 0.33, 1.17, 1.54, 0.98, 0.29, 0.0], "limiting_hop_bows_by_Å": 0.4}}, "ground_state": {"method": "r²SCAN", "program": "dft", "energy_above_hull_meV_per_atom": 0, "magnetic_order": "none"}, "notes_on_the_results": {"notes": ["As the potential relaxes it in this supercell, without DFT, the vacancy is lowest at O2. It is 0.03 eV higher at O3 and 0.03 eV higher at O1.", "The potential's figures are counted from its own lowest form, which it puts 0.03 eV below the one that is lowest in r²SCAN.", "The barrier isn't corrected for the strain between the defect and its periodic copies, which is often worth 0.1 eV. The potential's correction, from a cell of 320 atoms (16.1 Å), wasn't applied, since the potential misses r²SCAN's energy for a form or saddle here by over 0.2 eV. With the larger cell's energies, the potential's own barrier would go from 1.54 to 1.39 eV. No elastic band was run there, and its forms and saddles were only relaxed again, so one of them may have turned into another. By a sum over point charges, the charge's interaction with its copies makes the barrier too high by about 0.4 eV divided by the static permittivity, which wasn't calculated.", "On the potential's vacancy and saddle, r²SCAN found forces of 0.39 eV/Å (rms). Relaxing them in r²SCAN moved atoms by up to 0.36 Å. That took 4 steps for the vacancy and 4 steps for the saddle.", "Of 22 candidate hops, the potential has a finished band for 12. With no correction for the cell's size, it has the limiting hop's top at 1.54 eV. The lowest hops that this calculation left to the potential are one from O1 to O2, of 2.80 Å in the ab plane, with its top at 1.49 eV; one from O1 to O3, of 2.82 Å, at 1.66 eV. Those with no finished band include one from O1 to O2, of 3.54 Å along [101], whose roughly relaxed middle lies at 2.26 eV.", "The easiest path, which crosses the crystal along b, takes 0.99 eV, by a calculation that rests partly on structures which only the potential relaxed.", "In the supercell the potential has 1.36 eV for the saddle that limits its own easiest path, and on the same structures, with no atom moved, a second potential, PET-OMat, has 1.01 eV."]}, "run_times": {"this_property": ["The learned potential PET-MAD, relaxations and nudged elastic bands for a vacancy's hops, then single points of the smaller cell in PET-OMat (79 atoms, at least 12 paths, minima and saddles relaxed again with 319 atoms): 22 min on 16 vCPUs (AMD EPYC).", "The learned potential PET-MAD, finite-difference Hessian to precondition DFT's steps, 13 runs (79 atoms): 68 s to 2.1 min each on 4 vCPUs, summing to 20 min.", "r²SCAN single point, 77 runs (79 atoms, 1 k-point, charged cell): 16 to 51 s each on 4 vCPUs, summing to 31 min.", "Together these used 9.3 vCPU-hours."]}}